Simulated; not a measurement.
{"formula": "MoO3", "space_group": "P2_1/m", "property": "core-level shift in X-ray photoemission", "of": {"line": "O 1s", "reference": "IrO₂, in space group 136"}, "method": {"name": "r²SCAN without spin–orbit coupling, with a core electron taken out of one atom in a supercell of 64 atoms, and the valence electrons relaxed (ΔSCF). Our own script subtracts the reference crystal's result", "program": "VASP 6.6.1, with our DFT code and pydefect 0.10.1 for a charged supercell's images", "known_error": "In our tests on 16 lines of oxides with a gap, 11 shifts were 0.4 to 1.5 eV above the measured ones, by 1.1 on average, and the others, which were Ti's and those of the narrow-gap Bi₂O₂Se, were up to 0.8 below them."}, "notes": ["The hole leaves the supercell charged. The screening part includes a correction of +0.45 eV for its periodic images, with the electrons' permittivity of 4.1 to 5.8 that our DFT code gives in r²SCAN.", "Counted from the valence band's top, as the known error's measurements of such crystals are too, a shift tells as much of that top as of the atom's charge. Counted from the Fermi level, as most spectra are, the line would lie higher by up to that top's real distance from the conduction band. The top is r²SCAN's, whose error differs between kinds of state, so a small shift between two crystals with unlike tops may be the functional's.", "The sites of O are numbered as the structure lists them, and a value without a site is the mean over its atoms.", "A positive shift is a higher binding energy than the reference's. The initial-state part is from the level's depth in the ground state, and the screening part is positive where the hole is screened less well than in the reference. Satellites, vibrations and surfaces are left out.", "The level's depth is from the crystal's own cell, and the screening part from two runs of the supercell with the same settings, with the hole and without. There the hole's atom is a species of its own, and the others may have softer PAW files.", "The reference was calculated at its measured structure.", "The remaining notes are on the crystal's structure and ground state.", "The gap in r²SCAN+rVV10 is typically 20 to 30% too narrow, by our tests."], "caution": "The crystal's structure or ground state is in some doubt; see the notes after the results.", "values": {"binding_energy_from_the_valence_band_top_eV": 528.31, "binding_energy_shift_eV": -1.69, "initial_state_part_eV": -2.73, "screening_part_eV": 1.04, "binding_energy_from_the_valence_band_top_by_site_eV": {"O1": 528.43, "O2": 528.15, "O3": 528.35}, "binding_energy_shift_by_site_eV": {"O1": -1.57, "O2": -1.85, "O3": -1.65}, "initial_state_part_by_site_eV": {"O1": -2.55, "O2": -2.84, "O3": -2.81}, "screening_part_by_site_eV": {"O1": 0.98, "O2": 0.99, "O3": 1.16}, "counted_from": "the valence band's top", "reference_counted_from": "the Fermi level"}, "structure": {"cell": {"a": 3.906, "b": 3.677, "c": 7.076, "beta": 103.56}, "sites": [["Mo", "2e", 0.1672, 0.25, 0.2102], ["O", "2e", 0.2275, 0.25, 0.4517], ["O", "2e", 0.5961, 0.25, 0.1778], ["O", "2e", 0.9438, 0.25, 0.8674]], "relaxed_in": "r²SCAN+rVV10", "starting_structure": "a calculated one from the Materials Project"}, "ground_state": {"method": "r²SCAN+rVV10", "program": "our DFT code", "energy_above_hull_meV_per_atom": 24, "magnetic_order": "none"}, "notes_on_the_results": {"notes": ["The remaining notes are on the crystal's structure and ground state.", "The crystal lies 24 meV per atom above another structure of this formula, in space group P2_1/c."]}, "run_times": {"this_property": ["Our DFT code, r²SCAN DFPT permittivity and Born charges with their ground state (8 atoms, 196 k-points, further k-points of its own for the field's response): 6 s on 16 vCPUs (AMD EPYC).", "pydefect, image-charge correction: 2 s on 4 vCPUs (AMD EPYC).", "Its runs, timed or not, include those on its reference."]}}